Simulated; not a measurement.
{"formula": "PbFe2I8", "space_group": "C2/m", "property": "band gap", "method": {"name": "HSE06, without phonons or spin–orbit coupling, but for the values that name the coupling", "program": "dft", "known_error": "In our tests on 44 magnetic insulators of 3d metals, HSE06 missed the measured gap, mostly an edge of absorption, by 0.7 eV on average, and was usually too wide."}, "notes": ["Whether the gap is direct is judged in the zone of the magnetic cell, which is twice as large as the crystal's primitive cell and folds its bands.", "That is with the moments along c, and is only an estimate, since a magnet's band edges may be other states in the two methods.", "The remaining notes are on the crystal's structure and ground state.", "r²SCAN+U+rVV10 can choose the wrong magnetic order, or give one to a crystal that really has none."], "caution": "The crystal's structure or ground state is in some doubt; see the notes after the results.", "values": {"band_gap_eV": 2.02, "gap_type": "indirect", "least_direct_gap_eV": 2.07, "band_gap_with_spin_orbit_eV": 1.88, "sizes_of_the_largest_moments_within_atomic_spheres_μB": {"Fe": 3.86, "I": 0.15}}, "structure": {"cell": {"a": 15.198, "b": 8.535, "c": 7.092, "beta": 94.62}, "sites": [["Pb", "2a", 0, 0, 0], ["Fe", "4i", 0.1778, 0, 0.6277], ["I", "4i", 0.1817, 0, 0.2658], ["I", "4i", 0.3356, 0, 0.7635], ["I", "8j", 0.0925, 0.2435, 0.7341]], "relaxed_in": "r²SCAN+U+rVV10 (U = 2.5 eV on Fe)", "starting_structure": "a calculated one from the Alexandria database"}, "ground_state": {"method": "r²SCAN+U+rVV10", "program": "dft", "energy_above_hull_meV_per_atom": 80, "band_gap_eV": 1.37, "band_gap_with_spin_orbit_eV": 1.24, "magnetic_order": "antiferromagnetic"}, "notes_on_the_results": {"notes": ["The gap with spin–orbit coupling is HSE06's, less the 0.14 eV that the coupling takes from the gap in r²SCAN+U+rVV10 on this structure.", "The remaining notes are on the crystal's structure and ground state.", "The crystal's relaxation moved far from the starting structure.", "The ground state's band edges weren't searched for again with spin–orbit coupling, so its gap with that may be too wide."]}, "run_times": {"this_property": ["HSE06 single point with band energies (22 atoms, 8 k-points, bands at 6 k-points, spin-polarised): 70 s on 32 vCPUs (Intel Xeon)."]}}